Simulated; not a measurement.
{"formula": "K2SO4", "space_group": "Pnma", "property": "the optical frequencies, with the atoms that move in each", "method": {"name": "lattice dynamics at Γ, starting from the crystal as relaxed in revPBE", "program": "our DFT code", "run_in": "revPBE", "as_run": ["Our DFT code calculated the vibrations at Γ by perturbation theory in revPBE, for the relaxed crystal."], "in_general": "The harmonic frequencies at the zone centre of the primitive cell are calculated in the ground state's own method and magnetic order, for a metal or an insulator. They leave out the longitudinal shift, anharmonicity and the rest of the zone, so they can't show that a crystal is stable. Against 15 or more crystals' measurements, r²SCAN's and HSE06's highest frequency was typically 2 or 3% off, more if soft. Our DFT code gives the force constants, or VASP the forces on displaced atoms, from which our own scripts take them. The scripts impose the crystal's symmetry and the acoustic sum rule, and find the modes."}, "notes": ["Our DFT code calculated the vibrations at Γ by perturbation theory in revPBE, for the relaxed crystal."], "caution": "Some of these results are doubtful; see the notes after them.", "structure": {"cell": {"a": 7.818, "b": 6.013, "c": 10.596}, "sites": [["K", "4c", -0.0058, 0.25, 0.1982], ["K", "4c", 0.3245, 0.25, 0.921], ["S", "4c", 0.2731, 0.25, 0.5874], ["O", "4c", 0.1901, 0.25, 0.4583], ["O", "4c", 0.4636, 0.25, 0.5745], ["O", "8d", 0.2164, 0.0451, 0.6581]], "relaxed_in": "revPBE", "starting_structure": "a measured one from the Crystallography Open Database"}, "values": {"lowest_optical_vibration_at_Γ_in_cm⁻¹": 10, "highest_vibration_at_Γ_without_the_longitudinal_shift_in_cm⁻¹": 1101}, "notes_on_the_results": {"notes": ["Optical vibrations at Γ in cm⁻¹, each with the element that has the largest share of its kinetic energy: 10 (70% O), 28 (62% O), 44 (81% O), 46 (89% O), 53 (51% O), 57 (41% O), 59 (67% O), 65 (62% O), 67 (74% K), 71 (86% O), 71 (76% O), 72 (86% K), 77 (53% K), 79 (62% O), 81 (79% K), 83 (65% K), 84 (53% K), 85 (93% K), 87 (44% O), 87 (63% O), 90 (58% K), 90 (49% K), 92 (68% K), 93 (73% K), 95 (58% K), 97 (65% O), 99 (45% O), 101 (54% O), 102 (46% O), 102 (69% K), 104 (59% O), 107 (52% K), 110 (77% K), 112 (53% O), 113 (44% O), 114 (73% K), 116 (68% K), 116 (64% O), 122 (77% K), 126 (51% K), 127 (65% K), 128 (60% K), 143 (42% K), 146 (98% K), 155 (91% K), 413 (100% O), 414 (100% O), 415 (100% O), 415 (100% O), 419 (100% O), 419 (100% O), 421 (100% O), 421 (100% O), 571 (78% O), 573 (79% O), 573 (78% O), 574 (78% O), 574 (80% O), 575 (78% O), 576 (78% O), 577 (79% O), 578 (81% O), 578 (79% O), 580 (80% O), 584 (81% O), 912 (99% O), 912 (99% O), 913 (99% O), 913 (99% O), 1017 (54% O), 1023 (54% O), 1030 (54% O), 1030 (54% O), 1034 (54% O), 1036 (54% O), 1036 (54% O), 1059 (55% O), 1080 (55% O), 1080 (54% O), 1082 (54% O), 1101 (54% O). In a polar crystal these are the transverse frequencies.", "The lowest frequency is too near zero to tell whether the crystal would distort, since for such a vibration a real one under 20 cm⁻¹ can't be told from an imaginary one.", "Each element's frequency in cm⁻¹, if one of its atoms moved in every primitive cell, all in step, with the other atoms held, as a root mean square over sites and directions: K 101, S 762 and O 562. The root mean square of all the frequencies at Γ, with the three acoustic ones as zero, is 516 cm⁻¹."], "on_the_method": {"caveats": ["The lowest frequency is too near zero to tell whether the crystal would distort, since for such a vibration a real one under 20 cm⁻¹ can't be told from an imaginary one."]}}, "run_times": {"this_calculation": ["Our DFT code, revPBE DFPT Γ-point phonons with their ground state (28 atoms, 24 k-points): 4.8 min on 16 vCPUs (Intel Xeon)."]}}